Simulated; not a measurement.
{"formula": "SrAg2Si2", "space_group": "P4/nmm", "property": "optical response and colour of a metal", "method": {"name": "r²SCAN", "program": "dft", "known_error": "In our tests on 21 metals, its reflectance near 633 nm missed the measured one by 4 percentage points in the median, but by 19 to 28 in copper, TiN and AuAl₂, and in an earlier test by 38 in VN."}, "notes": ["The spectrum is that of independent particles, without local fields or spin–orbit coupling. The free electrons' damping isn't calculated, but taken as 0.1 eV. The transitions between bands are smeared by 0.1 eV, and their lifetimes, which would smooth peaks and dips, are left out.", "A reflectance is a flat surface's at normal incidence, and the colour is that of its mirror reflection in daylight. They and ε are means over polarisations. The film is free-standing and has that mean ε, and the sunlight is AM1.5G. The sphere is far smaller than the wavelength, and a value for a range is a mean over photon energy. The dip is the lowest clear local minimum from 390 to 750 nm, and its place is only rough.", "r²SCAN puts the filled d bands of Ag too high, so any transitions from them begin too low, in a true metal by some tenths of an eV.", "The lowest plasmon is taken as the first energy at which ε₁ rises through zero with an ε₂ under 2, or under 5 if that zero is sharp. The strongest peak of energy loss can lie far higher. Over 8 eV ε₁ often grazes zero, so the plasmon can be many eV wide, and another zero could have counted. Its energy hasn't been tested against measurement."], "caution": "The crystal's structure or ground state is in some doubt; see the notes after the results.", "structure": {"origin_choice": 2, "cell": {"a": 4.359, "c": 10.757}, "sites": [["Sr", "2c", 0.25, 0.25, 0.2497], ["Ag", "2a", 0.75, 0.25, 0], ["Ag", "2c", 0.25, 0.25, 0.6313], ["Si", "2b", 0.75, 0.25, 0.5], ["Si", "2c", 0.25, 0.25, 0.8675]], "relaxed_in": "r²SCAN", "starting_structure": "a guess, made by putting other elements into a known structure and scaling its cell"}, "values": {"unscreened_plasma_energy_of_free_electrons_eV": 5.5, "least_unscreened_plasma_energy_over_polarisations_eV": 4.81, "polarisation_of_plasmon_and_onset": "across c", "lowest_plasmon_eV": 12.87, "interband_onset_eV": null, "reflectance_percent": {"450 nm": 29, "550 nm": 55, "633 nm": 67, "650 nm": 69}, "permittivity_at_633_nm": {"ε1": -8.7, "ε2": 7.6}, "dip_in_reflectance": {"wavelength_nm": 440, "reflectance_percent": 28}, "interband_ε2": {"0.5 eV": 58, "0.75 eV": 29, "1 eV": 23, "1.25 eV": 20, "1.5 eV": 16, "2 eV": 7.0, "3 eV": 7.5, "5 eV": 7.0}, "plasmonic_quality_−ε1/ε2_at_633_nm": 1.1, "colour_CIELAB": {"L*": 79, "a*": 1, "b*": 27, "C*": 27}, "sunlight_absorbed_by_an_opaque_piece_percent": 35, "daylight_through_a_10_nm_film_percent": 50, "width_of_hyperbolic_range_eV": 0.0, "absorption_of_a_small_sphere_in_water_um2_per_um3": {"400 to 700 nm": 30, "700 to 1350 nm": 5.2}, "mean_interband_ε2_from_800_to_2500_nm": 26}, "ground_state": {"method": "r²SCAN", "program": "dft", "energy_above_hull_meV_per_atom": 144, "magnetic_order": "none"}, "notes_on_the_results": {"notes": ["The free electrons' plasma energy is 5.50 eV (5.8 across c and 4.8 along c). The plasmon is given for light polarised across c, where the crystal conducts best. That polarisation's ε₁ first rises through zero at 2.71 eV, but with an ε₂ of 5.3 that is too damped to count as a plasmon. The lowest zero that is sharp, or has little loss, is the plasmon at 12.87 eV.", "Up to 8 eV, the mean ε₂ of the transitions between bands has a local peak of 10 at 3.4 eV. For light polarised across c, the ε₂ of the transitions between bands is already over 1 at 0.3 eV, the lowest energy that is looked at, so no onset is given. A clear window, in which it stays under 1 just above the plasmon, is looked for only where the plasmon lies under 5 eV.", "At 633 nm, by axis, ε is −10 + 7.9i across c and −5.8 + 7.1i along c. Depending on the polarisation, it reflects 71% across c and 59% along c, a contrast of 12 points.", "Between 0.5 and 5 eV, a small sphere of it in water absorbs with its most prominent peak at 2.48 eV, where its cross-section for each volume is 47 μm² per μm³ and ε is −3.0 + 5.1i for the polarisation that absorbs most. By 5 eV that cross-section has risen further, to 72. The sphere's plasmon needs ε₁ near −3.5 and a small ε₂.", "From 3.35 eV to 4.70 eV, ε₁ is negative for one polarisation and positive for another, and that is the widest of several such stretches. But to count as hyperbolic it has to be larger in size than ε₂ in both, and no such range is 0.05 eV wide. Within that stretch it comes nearest at 3.60 eV, where ε is −1.6 + 9.0i across c and 2.4 + 9.5i along c.", "The remaining notes are on the crystal's structure and ground state.", "Another structure of this formula, a measured one (COD 7209362) in space group I4/mmm, lies 134 meV per atom below the crystal."]}, "run_times": {"this_property": ["r²SCAN single point with independent-particle optics (10 atoms, 294 k-points, 147-point k-mesh for the optics, 127 bands, k·p interpolation between the k-points): 81 s on 4 vCPUs (Intel Xeon)."]}}